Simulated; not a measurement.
{"formula": "SmFe4Al8", "space_group": "I4/mmm", "property": "orbital make-up of the electronic states", "method": {"name": "r²SCAN, with Löwdin's projections of the states", "program": "our DFT code", "known_error": "In our tests on 61 crystals, our DFT code and VASP agreed within 0.05 eV on a centre and 1 point on a share nine times in ten, but another choice of orbitals often changes a share by 10 to 60% of itself, and typically moves a centre by 0.1 eV, or by 0.3 for an early metal's d and 0.7 for a metal's p."}, "notes": ["Our DFT code projects the states on free atoms' orbitals, made orthogonal by Löwdin's method, and our own script averages over energy, so counts and shares are approximate.", "A shell's centre is the mean energy of the middle 80% of its filled states, over all its element's atoms, and its marks are the means around their 10% and 90% points. Its count includes its share of the bonds, so a formally empty shell has one too.", "Energies are from the Fermi level, and states are counted down to −12 eV, or −17 for Sm 5d and Al 3p. A shell may have gaps between its marks, so its centre is a mean and needn't be a level. Weight in a distant band can pull a mark far out, and the centre too.", "Densities of states are of both spins, and are converged to about 5%, except beside narrow peaks and in dips. Those at the Fermi level are averaged over about 0.1 eV, so beside a steep edge they take in its tail.", "The rest of the states lies in shells that aren't named, such as most elements' outer s, or in no orbital, as between the atoms. Most metals' empty p shells aren't projected on, so their neighbours' counts and shares take in part of that weight.", "The d shell of Sm is wide enough to take in part of the neighbours' states, so its weight in the filled states and at the Fermi level can be too high.", "The remaining notes are on the crystal's structure and ground state.", "Sm is calculated as trivalent, with its 4f electrons held in the core, so their moment and levels are left out. Its PAW file is pslibrary's, regenerated with an added f projector that was set by agreement with VASP.", "r²SCAN can give a metal moments that are too large, or that the real one lacks, and can choose the wrong order."], "caution": "The crystal's structure or ground state is in some doubt; see the notes after the results.", "values": {"filled_shells": {"Sm 5d": {"electrons_per_atom": 2.6, "centre_eV": -2.61, "lower_mark_eV": -6.2, "upper_mark_eV": -0.5}, "Fe 3d": {"electrons_per_atom": 6.9, "centre_eV": -2.28, "lower_mark_eV": -4.1, "upper_mark_eV": -0.7}, "Al 3p": {"electrons_per_atom": 2.3, "centre_eV": -3.77, "lower_mark_eV": -7.9, "upper_mark_eV": -1.0}}, "states_at_the_fermi_level_per_eV_per_atom": 0.51, "mean_states_per_eV_per_atom_in_ranges_from_the_fermi_level": {"−1.5 to 0 eV": 0.61, "−0.3 to 0 eV": 0.51, "0 to 0.3 eV": 0.5, "0 to 1.5 eV": 0.45}, "shares_at_the_fermi_level_percent": {"Fe 3d": 59, "Al 3p": 23, "Sm 5d": 9, "the rest": 9}, "states_at_the_fermi_level_per_eV_per_atom_of_its_element": {"Sm 5d": 0.57, "Fe 3d": 0.98, "Al 3p": 0.19}}, "structure": {"cell": {"a": 8.767, "c": 5.002}, "sites": [["Sm", "2a", 0, 0, 0], ["Fe", "8f", 0.25, 0.25, 0.25], ["Al", "8i", 0.3428, 0, 0], ["Al", "8j", 0.276, 0.5, 0]], "relaxed_in": "r²SCAN", "starting_structure": "a calculated one from the Materials Project"}, "ground_state": {"method": "r²SCAN", "program": "our DFT code", "energy_above_hull_meV_per_atom": 0, "magnetic_order_without_4f_moments": "ferromagnetic", "kind_of_order_is_decided_in_this_method": false}, "notes_on_the_results": {"notes": ["Within 1.5 eV of the Fermi level the density of states, per eV and atom and averaged over about 0.1 eV, is highest (0.83) at −1.35 eV. Within 1.5 eV of the Fermi level it is lowest (0.37) at −0.55 eV.", "The remaining notes are on the crystal's structure and ground state.", "The magnetic order is undecided, since the lowest states are too close to rank with confidence."]}, "run_times": {"this_property": ["Our DFT code, r²SCAN single point with density of states (13 atoms, 8×8×8 k-mesh, 15×15×15 k-mesh for the density of states, spin-polarised): 60 s on 16 vCPUs (AMD EPYC)."]}}